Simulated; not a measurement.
{"formula": "Sr2Rh4Sn3Sb", "space_group": "P-4m2", "property": "relaxed structure and formation energy", "method": {"name": "r²SCAN", "program": "dft", "known_error": "On alloys and other crystals with few anions or none in our tests, it missed measured formation enthalpies by 0.05 eV per atom and volumes by 1.5% on average. Its competing phases and elements may have used any of our builds. Put on one zero, their energies agreed within 0.13 meV per atom in nine of ten, but about one magnetic run in fifty ended in another state."}, "notes": ["A learned potential took the relaxation's first steps, and DFT finished it. No distortion of lower symmetry was looked for, except any that an order of spins or orbitals brings, so the crystal may be unstable against one.", "The values with spin–orbit coupling rest on a further run, with no atom moved. All the others leave it out.", "The hull is built from a list of measured and predicted phases of these elements, in the same method. Most of those were relaxed by a learned potential and then loosely by DFT, which in a few left the potential's cell as it was.", "In our tests the cohesive energies of 22 transition metals missed by 0.4 eV per atom on average, and a compound carries its elements' errors in proportion.", "The states at the Fermi level are averaged over about 0.1 eV.", "A label such as Rh1 counts that element's sites, in the structure's order.", "The formation energy is relative to fcc Sr (ferromagnetic in r²SCAN, unlike the real metal; the moments lower that metal by about 8 meV per Sr atom), fcc Rh, grey Sn and rhombohedral Sb.", "Our list of phases has no other structure of this formula, so none was compared.", "r²SCAN puts grey tin, the reference for Sn, about 0.1 eV per atom too far below white tin, the metal (against the real difference in Mehl et al., arXiv:2010.07168). So a metal's formation energy can be about 0.1 eV too high for each Sn atom, as our fit to measured intermetallics also finds, with a wide scatter. That changes its energy above the hull only where elemental Sn is a competing phase."], "structure": {"cell": {"a": 4.571, "c": 10.619}, "sites": [["Sr", "2g", 0, 0.5, 0.2461], ["Rh", "1a", 0, 0, 0], ["Rh", "1b", 0.5, 0.5, 0], ["Rh", "2g", 0, 0.5, 0.6256], ["Sn", "1c", 0.5, 0.5, 0.5], ["Sn", "2g", 0, 0.5, 0.8747], ["Sb", "1d", 0, 0, 0.5]], "relaxed_in": "r²SCAN", "before_relaxation": {"source": "a calculated one from the Alexandria database", "space_group": "P-4m2", "cell": {"a": 4.615, "c": 10.643}, "sites": [["Sr", "2g", 0, 0.5, 0.2459], ["Rh", "1a", 0, 0, 0], ["Rh", "1b", 0.5, 0.5, 0], ["Rh", "2g", 0, 0.5, 0.6251], ["Sn", "1c", 0.5, 0.5, 0.5], ["Sn", "2g", 0, 0.5, 0.8745], ["Sb", "1d", 0, 0, 0.5]]}}, "values": {"formation_energy_eV_per_atom": -0.696, "energy_above_hull_meV_per_atom": 17, "cohesive_energy_eV_per_atom": 4.46, "band_gap_eV": 0.0, "states_at_fermi_level_per_eV_per_atom": 0.51, "unenhanced_sommerfeld_coefficient_mJ_per_K2_per_mol_of_atoms": 1.19, "density_g_per_cm3": 7.97, "volume_Å3_per_atom": 22.19, "magnetic_order": "none", "formation_energy_with_spin_orbit_eV_per_atom": -0.693, "band_gap_with_spin_orbit_eV": 0.0, "states_at_fermi_level_with_spin_orbit_per_eV_per_atom": 0.5, "dimensions_of_bonding": 3, "is_polar": false, "nearest_neighbours_Å": {"Rh–Sn": 2.64, "Rh–Sb": 2.65, "Sr–Rh": 3.47}, "neighbours": {"Sr": "8 Rh (4 at 3.47 and 4 at 3.51 Å), 6 Sn (4 at 3.48 and 2 at 3.53 Å) and 2 Sb at 3.53 Å [1 more Sn at 3.94 Å]", "Rh1 and Rh2": "4 Sn at 2.64 Å, 4 Rh at 3.23 Å and 4 Sr at 3.47 Å", "Rh3": "3 Sn at 2.65 Å, 2 Sb at 2.65 Å and 4 Sr at 3.51 Å", "Sn1": "4 Rh at 2.65 Å, 4 Sb at 3.23 Å and 4 Sr at 3.53 Å [distorted cuboctahedron]", "Sn2": "5 Rh (4 at 2.64 and 1 at 2.65 Å) and 4 Sr at 3.48 Å [1 more Sr at 3.94 Å]", "Sb": "4 Rh at 2.65 Å, 4 Sn at 3.23 Å and 4 Sr at 3.53 Å [distorted cuboctahedron]"}, "lowest_mixture_of_other_formulas": [{"formula": "SrRh2Sn2", "space_group": "P4/nmm", "share_of_atoms": 0.5, "formation_energy_eV_per_atom": -0.679, "structure_is_from": "OQMD"}, {"formula": "SrRh2SnSb", "space_group": "P4/nmm", "share_of_atoms": 0.5, "formation_energy_eV_per_atom": -0.749, "structure_is_from": "OQMD"}], "energy_above_that_mixture_meV_per_atom": 17}, "notes_on_the_results": {"notes": ["No lower state came from starting with parallel or opposed spins."]}, "run_times": {"relaxation_and_ground_state": ["The learned potential PET-MAD, first guess at the structure, which DFT may not use (10 atoms): 13 s on 4 vCPUs (AMD EPYC).", "r²SCAN single point, 11 runs: from 16 s (10 atoms, 144 k-points, light settings) to 37 s (20 atoms, 72 k-points, spin-polarised, light settings) on 4 vCPUs (AMD EPYC), summing to 4.6 min.", "r²SCAN single point (20 atoms, 72 k-points, spin-polarised, light settings): 24 s on 16 vCPUs (AMD EPYC).", "r²SCAN relaxation (10 atoms, 192 k-points, 5 steps): 14 s on 16 vCPUs (AMD EPYC).", "r²SCAN single point with band energies (10 atoms, 196 k-points, bands at 121 k-points): 17 s on 16 vCPUs (AMD EPYC).", "r²SCAN single point with density of states (10 atoms, 147 k-points, 1,176-point k-mesh for the density of states): 15 s on 16 vCPUs (AMD EPYC).", "r²SCAN+SOC single point with density of states (10 atoms, 147 k-points, 1,176-point k-mesh for the density of states): 50 s on 16 vCPUs (AMD EPYC).", "Together these used 51 vCPU-minutes."]}}